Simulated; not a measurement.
{"formula": "CsPa2Br8", "space_group": "P-1", "property": "electric field gradients and quadrupole couplings", "method": {"name": "r²SCAN+rVV10", "program": "dft", "known_error": "In our tests on 74 crystals, none a known magnet or with a U, 83 quadrupole couplings lay typically 10% from the measured ones, but small ones can be far off, and in four salts with nearly degenerate d orbitals Fe's Mössbauer splittings were mostly 1.6 to 3 times too large."}, "notes": ["The gradients are for atoms at rest. Vzz is the tensor's principal value of largest size. A coupling is the size of eQVzz/h, for the isotope's tabulated quadrupole moment Q (Stone, IAEA, INDC(NDS)-0833, 2021). A site's number counts its element's sites in the structure's order.", "Spin–orbit coupling is left out, which can move the gradients at and beside Pa. In our tests it moved some heavy elements' by next to nothing, and Bi's in Bi₂Se₃ by over half.", "The gradients are those of the magnetic state, whose order, uneven filling of the orbitals or slight distortion can give a site a gradient or an asymmetry that the structure's symmetry forbids. Where it makes a site's atoms differ, the largest is given. An NQR line leaves out the hyperfine field of that order, which would split it.", "The remaining notes are on the crystal's structure and ground state.", "Few compounds of Pa have been made, so a missing competing phase is likelier than usual.", "A partly filled 5f shell has several states in r²SCAN, and a calculation can end in one that is up to 0.1 eV per atom above the lowest, with another gap and another ranking of the magnetic orders. An order of the 5f electrons can distort a crystal far more here than it really does: in our tests it strained a cubic one by 3.5%.", "r²SCAN puts the filled 5f levels of protactinium too high and the empty ones too low, so the real gap may be much wider than r²SCAN's, as it was by 1.5 to 2 eV in our tests of three dioxides.", "With spin–orbit coupling a gap in r²SCAN+rVV10 is usually too narrow, so it needn't be nearer the real one than the gap without.", "r²SCAN+rVV10 can choose the wrong magnetic order, or give one to a crystal that really has none."], "caution": "Some of these results are doubtful; see the notes after them.", "structure": {"cell": {"a": 7.511, "b": 7.525, "c": 9.131, "alpha": 69.79, "beta": 76.36, "gamma": 65.41}, "sites": [["Cs", "1a", 0, 0, 0], ["Pa", "2i", 0.2762, 0.2356, 0.4832], ["Br", "2i", 0.1387, 0.6801, 0.3826], ["Br", "2i", 0.1745, 0.2539, 0.206], ["Br", "2i", 0.3245, 0.8163, 0.6488], ["Br", "2i", 0.3468, 0.2596, 0.757]], "relaxed_in": "r²SCAN+rVV10", "starting_structure": "a calculated one from the Alexandria database"}, "values": {"sites": {"Cs": {"Vzz_1e21_V_per_m2": 5.3, "asymmetry": 0.51, "isotope": "133Cs", "quadrupole_coupling_size_MHz": 0.44, "highest_NQR_line_MHz": 0.092}, "Pa": {"Vzz_1e21_V_per_m2": null}, "Br1": {"Vzz_1e21_V_per_m2": -12.0, "asymmetry": 0.42, "Vzz_axis": "at 87° to its shortest bond (to Pa)", "isotope": "79Br", "quadrupole_coupling_size_MHz": 89.2, "highest_NQR_line_MHz": 45.9}, "Br2": {"Vzz_1e21_V_per_m2": 6.08, "asymmetry": 0.7, "Vzz_axis": "towards a neighbouring Pa", "isotope": "79Br", "quadrupole_coupling_size_MHz": 45.4, "highest_NQR_line_MHz": 24.5}, "Br3": {"Vzz_1e21_V_per_m2": -9.28, "asymmetry": 0.05, "Vzz_axis": "at 84° to its shortest bond (to Pa)", "isotope": "79Br", "quadrupole_coupling_size_MHz": 69.2, "highest_NQR_line_MHz": 34.6}, "Br4": {"Vzz_1e21_V_per_m2": 5.28, "asymmetry": 0.83, "Vzz_axis": "towards a neighbouring Pa", "isotope": "79Br", "quadrupole_coupling_size_MHz": 39.4, "highest_NQR_line_MHz": 21.9}}}, "ground_state": {"method": "r²SCAN+rVV10", "program": "dft", "energy_above_hull_meV_per_atom": 98, "magnetic_order": "ferromagnetic", "kind_of_order_is_decided_in_this_method": false}, "notes_on_the_results": {"notes": ["In 10²¹ V/m², Vzz comes out as −20.0 (asymmetry 0.51) at Pa. That isn't given as a value, since the f shell may be partly filled, and this calculation can't be relied on for which of its orbitals are filled.", "By Löwdin's projections, Br1's p orbital along the axis of Vzz holds 1.82 electrons, and the two across it 1.71 each on average; Br2's p orbital along the axis of Vzz holds 1.70 electrons, and the two across it 1.81 each on average; Br3's p orbital along the axis of Vzz holds 1.80 electrons, and the two across it 1.70 each on average. These counts move charge from anions to cations, so they compare only between sites with like neighbours, and to about 0.03 electron. In our tests an imbalance of under 0.2 electron followed the gradient poorly.", "Where the asymmetry is near 1, Vzz's sign and axis say little.", "The remaining notes are on the crystal's structure and ground state.", "The crystal's relaxation began in space group C2/m with 11 atoms in the primitive cell, and didn't keep that symmetry.", "The ground state's moments on protactinium are the spins alone, without the orbital moments that spin–orbit coupling brings. The real moments on protactinium, and their order, may be quite different, or they may vanish.", "The magnetic order is undecided, since the lowest states are too close to rank with confidence.", "The gap depends on the order: in r²SCAN+rVV10 and on the same k-points, another state, with opposed spins and no net moment, has a gap that is 0.19 eV wider."]}, "run_times": {"this_property": ["r²SCAN+rVV10 single point with electric field gradients (22 atoms, 60 k-points, spin-polarised): 5.6 min on 16 vCPUs (Intel Xeon).", "r²SCAN+rVV10 single point (22 atoms, 60 k-points, spin-polarised): 4.8 min on 16 vCPUs (Intel Xeon).", "Together these used 2.8 vCPU-hours."]}}